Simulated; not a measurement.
{"formula": "C20H31N8O11V3Zn2", "space_group": "P1", "property": "relaxed structure and formation energy", "method": {"name": "r²SCAN+rVV10", "program": "dft", "known_error": "On molecular and organic crystals with hydrogen in our tests, none with a Hubbard U, it put 14 formation energies 0.1 eV per atom below their measured enthalpies, and made volumes 5% too small, on average. Its competing phases and elements may have used any of our builds. Put on one zero, their energies agreed within 0.13 meV per atom in nine of ten, but about one magnetic run in fifty ended in another state."}, "notes": ["The hull is built from a list of measured and predicted phases of these elements, in the same method. Most of those were relaxed by a learned potential and then loosely by DFT, which in a few left the potential's cell as it was.", "In our tests the cohesive energies of 22 transition metals missed by 0.4 eV per atom on average, and a compound carries its elements' errors in proportion.", "The formation energy leaves out zero-point energy, which matters with so much hydrogen.", "An organic compound can lie far above the hull and still keep, since its bonds change only over high barriers.", "The groups are judged by their atoms' distances, and leave out bonds to metals.", "A label such as Zn1 counts that element's sites, in the structure's order.", "Our list of phases has no other structure of this formula, so none was compared.", "The gap in r²SCAN+rVV10 is typically 20 to 30% too narrow, by our tests."], "caution": "Some of these results are doubtful; see the notes after them.", "structure": {"cell": {"a": 8.271, "b": 9.644, "c": 9.69, "alpha": 67.17, "beta": 83.82, "gamma": 83.66}, "sites": [["Zn", "1a", 0.0072, 0.0034, -0.0042], ["Zn", "1a", 0.2169, 0.2084, 0.6722], ["V", "1a", 0.1379, 0.9358, 0.5697], ["V", "1a", 0.4255, 0.1043, 0.3488], ["V", "1a", 0.847, 0.1006, 0.3066], ["C", "1a", 0.0145, 0.4091, 0.4161], ["C", "1a", 0.0389, 0.5091, 0.5777], ["C", "1a", 0.1986, 0.6959, 0.0519], ["C", "1a", 0.2305, 0.8005, 0.2083], ["C", "1a", 0.2863, 0.5927, 0.1642], ["C", "1a", 0.3928, 0.5967, 0.3985], ["C", "1a", 0.455, 0.3088, 0.8088], ["C", "1a", 0.5444, 0.9228, 0.9279], ["C", "1a", 0.5514, 0.6402, 0.8043], ["C", "1a", 0.5871, 0.2397, 0.6374], ["C", "1a", 0.5693, 0.636, 0.3711], ["C", "1a", 0.5773, 0.8078, 0.7316], ["C", "1a", 0.6507, 0.9695, 0.9965], ["C", "1a", 0.6824, 0.373, 0.9178], ["C", "1a", 0.6656, 0.5755, 0.261], ["C", "1a", 0.6996, 0.2797, 0.7058], ["C", "1a", 0.7081, 0.5409, 0.8509], ["C", "1a", 0.7952, 0.8794, 0.8455], ["C", "1a", 0.8428, 0.6124, 0.2327], ["C", "1a", 0.9482, 0.6116, 0.4681], ["O", "1a", 0.0874, 0.1892, 0.8651], ["O", "1a", 0.1372, 0.3624, 0.0274], ["O", "1a", 0.0935, 0.7636, 0.6612], ["O", "1a", 0.1748, 0.0057, 0.6972], ["O", "1a", 0.3159, 0.9366, 0.4468], ["O", "1a", 0.3532, 0.2261, 0.4239], ["O", "1a", 0.3887, 0.1729, 0.1709], ["O", "1a", 0.641, 0.0595, 0.3718], ["O", "1a", 0.8574, 0.2817, 0.2157], ["O", "1a", 0.9173, 0.0127, 0.1919], ["O", "1a", 0.9699, 0.0422, 0.4632], ["N", "1a", 0.0801, 0.3838, 0.5432], ["N", "1a", 0.164, 0.8251, 0.0814], ["N", "1a", 0.3053, 0.6612, 0.2617], ["N", "1a", 0.4342, 0.2584, 0.7029], ["N", "1a", 0.6136, 0.3229, 0.8139], ["N", "1a", 0.638, 0.8665, 0.8327], ["N", "1a", 0.8073, 0.9423, 0.9435], ["N", "1a", 0.9329, 0.5459, 0.3674], ["H", "1a", 0.0229, 0.3334, 0.3576], ["H", "1a", 0.0354, 0.3426, 0.0907], ["H", "1a", 0.0788, 0.5188, 0.6755], ["H", "1a", 0.1066, 0.2533, 0.918], ["H", "1a", 0.1581, 0.6854, 0.9544], ["H", "1a", 0.2207, 0.2938, 0.0907], ["H", "1a", 0.2263, 0.8787, 0.2639], ["H", "1a", 0.3316, 0.4773, 0.1868], ["H", "1a", 0.3272, 0.6389, 0.4799], ["H", "1a", 0.3601, 0.3335, 0.8831], ["H", "1a", 0.3858, 0.4749, 0.4402], ["H", "1a", 0.4131, 0.928, 0.9345], ["H", "1a", 0.4622, 0.6196, 0.9008], ["H", "1a", 0.463, 0.8731, 0.6941], ["H", "1a", 0.4953, 0.6124, 0.7218], ["H", "1a", 0.5746, 0.7586, 0.3317], ["H", "1a", 0.6045, 0.1982, 0.5481], ["H", "1a", 0.599, 0.3442, 0.0185], ["H", "1a", 0.612, 0.6255, 0.1522], ["H", "1a", 0.625, 1.0224, 0.077], ["H", "1a", 0.6227, 0.5863, 0.4801], ["H", "1a", 0.6595, 0.4532, 0.3001], ["H", "1a", 0.6647, 0.8318, 0.6339], ["H", "1a", 0.7623, 0.5655, 0.9363], ["H", "1a", 0.7981, 0.3069, 0.9482], ["H", "1a", 0.7979, 0.5648, 0.7547], ["H", "1a", 0.8308, 0.2771, 0.6922], ["H", "1a", 0.8516, 0.7339, 0.1917], ["H", "1a", 0.8951, 0.8407, 0.7847], ["H", "1a", 0.9054, 0.5712, 0.1497], ["H", "1a", 0.8978, 0.7247, 0.4499]], "relaxed_in": "r²SCAN+rVV10", "before_relaxation": {"source": "a measured one from the Crystallography Open Database", "space_group": "P1", "cell": {"a": 8.356, "b": 9.822, "c": 9.904, "alpha": 68.29, "beta": 85.2, "gamma": 82.76}, "sites": [["Zn", "1a", 0, 0, 0], ["Zn", "1a", 0.1982, 0.2113, 0.6893], ["V", "1a", 0.1457, 0.9397, 0.562], ["V", "1a", 0.4258, 0.11, 0.3375], ["V", "1a", 0.8414, 0.0849, 0.3124], ["C", "1a", 0.007, 0.4094, 0.4344], ["C", "1a", 0.0425, 0.5209, 0.5773], ["C", "1a", 0.1967, 0.6961, 0.0579], ["C", "1a", 0.2352, 0.8039, 0.2049], ["C", "1a", 0.2851, 0.5964, 0.1649], ["C", "1a", 0.4004, 0.6023, 0.3921], ["C", "1a", 0.4404, 0.3052, 0.8194], ["C", "1a", 0.5564, 0.9096, 0.9189], ["C", "1a", 0.5575, 0.6424, 0.7947], ["C", "1a", 0.5677, 0.244, 0.6489], ["C", "1a", 0.5731, 0.6378, 0.3672], ["C", "1a", 0.5962, 0.8014, 0.7207], ["C", "1a", 0.6546, 0.957, 0.9897], ["C", "1a", 0.6681, 0.3783, 0.9241], ["C", "1a", 0.6683, 0.5715, 0.2676], ["C", "1a", 0.6771, 0.2876, 0.7142], ["C", "1a", 0.7018, 0.5361, 0.8548], ["C", "1a", 0.7978, 0.8832, 0.836], ["C", "1a", 0.8444, 0.6036, 0.2405], ["C", "1a", 0.9567, 0.6168, 0.4655], ["O", "1a", 0.0761, 0.1804, 0.8788], ["O", "1a", 0.1204, 0.3481, 0.0461], ["O", "1a", 0.1356, 0.773, 0.6626], ["O", "1a", 0.1667, 0.0255, 0.6774], ["O", "1a", 0.3148, 0.9529, 0.4365], ["O", "1a", 0.3613, 0.2362, 0.4029], ["O", "1a", 0.3886, 0.1656, 0.1693], ["O", "1a", 0.6382, 0.0576, 0.3657], ["O", "1a", 0.8615, 0.2592, 0.2412], ["O", "1a", 0.9054, 0.0094, 0.1922], ["O", "1a", 0.9623, 0.0013, 0.4697], ["N", "1a", 0.0733, 0.3897, 0.555], ["N", "1a", 0.165, 0.8247, 0.0825], ["N", "1a", 0.3095, 0.6671, 0.2589], ["N", "1a", 0.417, 0.2575, 0.7176], ["N", "1a", 0.5996, 0.323, 0.8242], ["N", "1a", 0.6497, 0.8616, 0.8234], ["N", "1a", 0.809, 0.9384, 0.9363], ["N", "1a", 0.9342, 0.5453, 0.3766], ["H", "1a", 0.0101, 0.3377, 0.3936], ["H", "1a", 0.0254, 0.3824, 0.0604], ["H", "1a", 0.0751, 0.54, 0.6555], ["H", "1a", 0.1134, 0.2304, 0.9204], ["H", "1a", 0.1622, 0.6798, 0.9788], ["H", "1a", 0.1714, 0.3204, 0.1234], ["H", "1a", 0.233, 0.8743, 0.2472], ["H", "1a", 0.3222, 0.5001, 0.1741], ["H", "1a", 0.3482, 0.6389, 0.4651], ["H", "1a", 0.359, 0.3249, 0.8816], ["H", "1a", 0.3985, 0.4962, 0.4294], ["H", "1a", 0.4449, 0.9098, 0.9329], ["H", "1a", 0.4779, 0.6368, 0.8732], ["H", "1a", 0.5008, 0.8617, 0.6739], ["H", "1a", 0.5098, 0.6131, 0.7249], ["H", "1a", 0.5747, 0.7439, 0.326], ["H", "1a", 0.5893, 0.2109, 0.5719], ["H", "1a", 0.5934, 0.3679, 0.0069], ["H", "1a", 0.6167, 0.6081, 0.1749], ["H", "1a", 0.6232, 0.9954, 0.0619], ["H", "1a", 0.6244, 0.6019, 0.46], ["H", "1a", 0.6649, 0.4656, 0.3085], ["H", "1a", 0.6803, 0.8064, 0.6459], ["H", "1a", 0.7473, 0.5642, 0.9265], ["H", "1a", 0.7679, 0.318, 0.9601], ["H", "1a", 0.7826, 0.5446, 0.7767], ["H", "1a", 0.7863, 0.2922, 0.6879], ["H", "1a", 0.849, 0.7092, 0.1963], ["H", "1a", 0.8853, 0.8617, 0.7802], ["H", "1a", 0.8959, 0.5596, 0.1728], ["H", "1a", 0.9198, 0.7141, 0.4522]]}}, "values": {"formation_energy_eV_per_atom": -0.571, "energy_above_hull_meV_per_atom": 135, "cohesive_energy_eV_per_atom": 4.76, "band_gap_eV": 2.59, "gap_is_direct": false, "least_direct_gap_eV": 2.63, "density_g_per_cm3": 1.98, "volume_Å3_per_atom": 9.42, "magnetic_order": "none", "covalent_groups_of_non_metals_per_formula_unit": {"C10H14N4": 2, "OH": 1, "H2O": 1}, "dimensions_of_bonding": 3, "is_polar": true, "nearest_neighbours_Å": {"O–H": 0.98, "C–H": 1.08, "C–N": 1.32, "V–O": 1.61, "Zn–O": 1.89}, "neighbours": {"Zn1": "2 O at 1.89 and 2.00 Å and 2 N at 1.99 Å [ZnO₂N₂, with angles of 96 to 119°]", "Zn2": "3 O (1 at 1.94, 1 at 2.00 and 1 at 2.50 Å) and 2 N at 1.99 Å [ZnO₃N₂ trigonal bipyramid]", "V1, V2 and V3": "4 O at 1.61 to 1.81 Å [VO₄ tetrahedron, uneven bonds]", "C1, C4, C7 and C18": "1 H at 1.08 Å and 2 N at 1.32 to 1.34 Å (N–C–N 110 to 111°)", "C2, C3, C5, C8, C10, C13, C16 and C20": "1 H at 1.08 Å, 1 C at 1.36 to 1.37 Å and 1 N at 1.37 to 1.38 Å (C–C–N 106 to 109°)", "C6, C12, C14 and C19": "2 H at 1.09 Å (108 to 109° apart), 1 N at 1.46 Å and 1 C at 1.52 Å (N–C–C 112 to 113°)", "C9, C11, C15 and C17": "2 H at 1.09 to 1.10 Å (106 to 107° apart) and 2 C at 1.52 Å (C–C–C 112 to 113°)", "O1": "1 H at 0.98 Å and 2 Zn at 1.89 and 2.00 Å (Zn–O–Zn 121°)", "O2": "2 H at 0.98 Å (105° apart)", "O3, O7 and O9": "1 V at 1.61 to 1.64 Å", "O4 and O10": "1 V at 1.67 to 1.69 Å and 1 Zn at 1.94 to 2.00 Å (V–O–Zn 131 to 154°)", "O5": "2 V at 1.79 and 1.81 Å (122° apart)", "O6": "1 V at 1.64 Å and 1 Zn at 2.50 Å (V–O–Zn 135°)", "O8 and O11": "2 V at 1.78 to 1.80 Å (150 to 153° apart)", "N1, N2, N4 and N7": "2 C at 1.32 to 1.38 Å (107° apart) and 1 Zn at 1.99 Å", "N3, N5, N6 and N8": "3 C at 1.34 to 1.46 Å", "H1, H3, H5, H7, H8, H9, H10, H11, H12, H13, H14, H15, H16, H17, H18, H19, H20, H21, H22, H23, H24, H25, H26, H27, H28, H29, H30 and H31": "1 C at 1.08 to 1.10 Å", "H2, H4 and H6": "1 O at 0.98 Å, facing 1 O at 1.75 to 1.81 Å (O–H···O 169 to 176°)"}, "shortest_distances_of_other_pairs_Å": {"V–V": 3.15, "Zn–V": 3.3, "Zn–Zn": 3.39}, "lowest_mixture_of_other_formulas": [{"formula": "NH3·H2O", "space_group": "Pbca", "share_of_atoms": 0.28, "formation_energy_eV_per_atom": -0.675}, {"formula": "NH3", "space_group": "P2_13", "share_of_atoms": 0.267, "formation_energy_eV_per_atom": -0.365, "structure_is_from": "the Materials Project"}, {"formula": "C", "share_of_atoms": 0.267}, {"formula": "V3O5(OH)", "space_group": "P2_1/c", "share_of_atoms": 0.133, "formation_energy_eV_per_atom": -2.485, "structure_is_by_analogy": true}, {"formula": "ZnO", "space_group": "P6_3mc", "share_of_atoms": 0.053, "formation_energy_eV_per_atom": -1.665, "structure_is_from": "the Materials Project"}], "energy_above_that_mixture_meV_per_atom": 135}, "measured": ["Measured at an unlisted temperature: a = 8.356 Å, b = 9.822 Å, c = 9.904 Å, α = 68.29°, β = 85.20° and γ = 82.76° (Qin et al., CrystEngComm, 2011; COD 7205219). The relaxed volume is 5.7% smaller. In the measured cell, the relaxed fractional coordinates put the farthest atom 0.59 Å from its measured place."], "notes_on_the_results": {"notes": ["DFT reaches this structure both by itself and after a learned potential has taken the relaxation's first steps. No distortion of lower symmetry was looked for, except any that an order of spins or orbitals brings, so the crystal may be unstable against one.", "Its volume ends 6% smaller than in the measured structure from which it began.", "Through its 2 O and 2 N, Zn1 shares corners with 1 Zn (Zn–O–Zn 121°) and 1 V. Through its 3 O and 2 N, Zn2 shares corners with 1 Zn (Zn–O–Zn 121°) and 2 V. Through its 4 O, each V shares corners with 1 Zn and 2 V (V–O–V 122 to 153°). That count leaves out C.", "The formation energy is relative to hcp Zn, bcc V, graphite, O₂ molecules, N₂ molecules and H₂ molecules.", "No moments survive from a start with parallel spins.", "The band gap is indirect, from the zone-boundary point k = (0, 0.5, 0) to the zone-boundary point k = (0.5, 0.5, 0.5). The least direct gap lies at the zone-boundary point k = (0.5, 0.5, 0.5). Here k is in the reciprocal axes of the conventional cell."]}, "run_times": {"relaxation_and_ground_state": ["The learned potential PET-OMat, first guess at the structure, which DFT may not use (75 atoms): 73 s on 4 vCPUs (AMD EPYC).", "r²SCAN+rVV10 single point, 2 runs (75 atoms, spin-polarised): 20 s (12 k-points) and 21 s (18 k-points) on 16 vCPUs (AMD EPYC).", "r²SCAN+rVV10 relaxation, 4 runs (75 atoms): from 27 s (3×3×3 k-mesh, 2 steps) to 65 s (18 k-points, 15 steps) on 16 vCPUs (AMD EPYC), summing to 2.8 min.", "r²SCAN+rVV10 single point with band energies, 3 runs (75 atoms, 3×3×3 k-mesh): from 27 s (bands at 15 k-points) to 53 s (bands at 68 k-points) on 16 vCPUs (AMD EPYC), summing to 1.9 min.", "Together these used 92 vCPU-minutes."]}}